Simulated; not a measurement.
{"formula": "CaFeB4", "space_group": "Pbam", "property": "altermagnetism and spin splitting", "method": {"name": "r²SCAN", "program": "dft", "known_error": "Its classing of a given order agreed with a second analysis for all 137 antiferromagnets in our tests, so it is as sure as the calculated order and structure."}, "notes": ["The remaining notes are on the crystal's structure and ground state.", "r²SCAN puts the magnetic metals Cr, Fe and Co too low in energy beside many of their compounds, so one that has been made can seem unstable, most of all where that element is among its competing phases.", "r²SCAN can give a metal moments that are too large, or that the real one lacks, and can choose the wrong order."], "values": {"is_altermagnet": false, "largest_spin_moment_within_a_sphere_μB": 1.29, "best_other_order_less_best_altermagnet_meV_per_magnetic_atom": -24}, "structure": {"cell": {"a": 5.922, "b": 11.459, "c": 3.329}, "sites": [["Ca", "4g", 0.1258, 0.1508, 0], ["Fe", "4g", 0.1255, 0.4178, 0], ["B", "4h", 0.0252, 0.6896, 0.5], ["B", "4h", 0.1122, 0.5464, 0.5], ["B", "4h", 0.1401, 0.9678, 0.5], ["B", "4h", 0.223, 0.8182, 0.5]], "relaxed_in": "r²SCAN", "starting_structure": "a calculated one from the Alexandria database"}, "ground_state": {"method": "r²SCAN", "program": "dft", "energy_above_hull_meV_per_atom": 48, "magnetic_order": "antiferromagnetic"}, "notes_on_the_results": {"notes": ["In the calculated order, spins are parallel out to 2.40 Å, and opposed in all of the Fe–Fe pairs at 3.33 Å and in all at 4.10 Å. The real crystal's pattern can be another.", "It isn't an altermagnet, since a translation takes one spin's atoms to the other's, which makes the two spins' bands the same at every k-point. Of the orders that were searched, the best altermagnet lies 24 meV per Fe higher. That compares the best order of each sort on the structure and k-points of the search's rougher runs, and so leaves out what each gains by relaxing."]}}